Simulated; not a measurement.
{"formula": "HgSnBrCl", "space_group": "Pm", "property": "spin–orbit splittings at the band edges", "method": {"name": "r²SCAN with spin–orbit coupling", "program": "dft", "known_error": "In our tests on 11 semiconductors with no atom heavier than tellurium, r²SCAN's split-off energies were typically 5% under the measured ones (in Carrier and Wei, arXiv:cond-mat/0403409), while its gaps are usually too narrow, and its spin splittings have had only one test against measurement (Sakano et al., arXiv:1205.3005)."}, "notes": ["The bands, and so the gap, were made self-consistent with spin–orbit coupling, with no atom moved.", "Coordinates of k are in the reciprocal axes of the conventional cell.", "The remaining notes are on the crystal's structure and ground state.", "The gap of a halide in r²SCAN+rVV10 is typically 25 to 35% too narrow, by our tests.", "With spin–orbit coupling a gap in r²SCAN+rVV10 is usually too narrow, so it needn't be nearer the real one than the gap without."], "values": {"r²SCAN_gap_without_the_coupling_eV": 1.41, "r²SCAN_gap_with_the_coupling_eV": 1.3, "valence_top_at": "near k = (0.39, 0, −0.56)", "conduction_bottom_at": "near k = (0, 0.3, 0.5)", "valence_spin_splitting_meV": 58, "conduction_spin_splitting_meV": 62}, "structure": {"cell": {"a": 5.325, "b": 4.152, "c": 6.079, "beta": 114.01}, "sites": [["Hg", "1a", 0, 0, 0], ["Sn", "1b", 0.419, 0.5, 0.2686], ["Br", "1b", 0.5056, 0.5, 0.8581], ["Cl", "1a", 0.7879, 0, 0.4387]], "relaxed_in": "r²SCAN+rVV10", "starting_structure": "a calculated one from the Alexandria database"}, "ground_state": {"method": "r²SCAN+rVV10", "program": "dft", "energy_above_hull_meV_per_atom": 118, "magnetic_order": "none"}, "notes_on_the_results": {"notes": ["Without the coupling, neither edge is a threefold level that lies clear of the other bands, so no split-off energy is given.", "Spins at the valence edge: the band's two branches lie 58 meV apart. The edge lies 0.179 Å⁻¹ from the zone-boundary point k = (0.5, 0, −0.5), where time reversal makes them meet, and 53 meV higher than the band there. The mean of the two branches is higher at the edge too, and without the coupling the edge already lies 0.16 Å⁻¹ from that point. So it has been moved by something besides the splitting, and no linear coefficient describes it. Close to that point the band's branches part by 2αk, with α of 0.25 eV Å roughly along [2 0 3], 0.10 along [0 1 0], and next to nothing at right angles to both, which doesn't count as the edge's.", "Spins at the conduction edge: the band's two branches lie 62 meV apart, with their spins along [1 0 −2]. The edge is a valley away from the k-points at which time reversal makes them meet, so it has no linear coefficient. Of such points the band comes nearest to the edge at the zone-boundary point k = (0, 0.5, 0), 148 meV higher, near which its branches part by 2αk, with α of 0.35 eV Å along [0 1 0], 0.12 roughly along [0 0 1], and next to nothing at right angles to both."]}, "run_times": {"this_property": ["r²SCAN single point, 2 runs (4 atoms): 8 s (72 k-points) and 20 s (300 k-points) on 4 vCPUs (Intel Xeon).", "r²SCAN single point with band energies, 3 runs (4 atoms, 72 k-points): from 12 s (bands at 47 k-points) to 20 s (bands at 166 k-points) on 4 vCPUs (Intel Xeon), summing to 49 s.", "r²SCAN+SOC single point with band energies (4 atoms, 72 k-points, with a search for the band edges over many further k-points): 17 s on 16 vCPUs (Intel Xeon).", "Together these used 9.7 vCPU-minutes."]}}